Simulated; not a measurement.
{"formula": "Rb2La2CeS6", "space_group": "C2/m", "property": "Bader charges", "method": {"name": "r²SCAN+rVV10, with Bader's analysis of the density", "program": "our DFT code", "known_error": "In our tests on over 100 crystals, our DFT code's and VASP's mean charges of an element differed by 0.01 e in the median, and by about 0.3 e at most, in perchlorates, where our DFT code's match a calculation with all the electrons."}, "notes": ["A Bader charge is not an oxidation state: in a salt it's usually smaller, and in an alloy it also counts how the atoms share the space.", "Our own script averages the atoms' charges, and gives any maximum of the density on a bond between two like atoms of a non-metal or metalloid to those atoms.", "The remaining notes are on the crystal's structure and ground state.", "r²SCAN leaves the 4f electron of trivalent Ce at the Fermi level, which can make an insulator a metal. A partly filled 4f shell has several states in r²SCAN, and a calculation can end in one that is up to 0.1 eV per atom above the lowest.", "The gap in r²SCAN+rVV10 is typically 20 to 30% too narrow, by our tests."], "caution": "The crystal's structure or ground state is in some doubt; see the notes after the results.", "structure": {"cell": {"a": 7.33, "b": 12.587, "c": 8.052, "beta": 107.76}, "sites": [["Rb", "4g", 0, 0.1699, 0], ["La", "4h", 0, 0.3345, 0.5], ["Ce", "2c", 0, 0, 0.5], ["S", "4i", 0.2489, 0, 0.308], ["S", "8j", 0.2225, 0.1607, 0.6916]], "relaxed_in": "r²SCAN+rVV10", "starting_structure": "a calculated one from the Alexandria database"}, "values": {"mean_charges_e": {"Rb": 0.82, "La": 1.92, "Ce": 1.98, "S": -1.24}, "mean_basin_volumes_Å3": {"Rb": 29.3, "La": 21.6, "Ce": 18.7, "S": 35.8}}, "ground_state": {"method": "r²SCAN+rVV10", "program": "our DFT code", "energy_above_hull_meV_per_atom": 54, "magnetic_order": "none"}, "notes_on_the_results": {"notes": ["The basins leave out 5% of the cell, where the density is under 0.001 electrons per bohr³.", "The remaining notes are on the crystal's structure and ground state.", "Its Ce comes out tetravalent, with no moment, which is doubtful in a compound without N, O, F or Cl: in our tests Ce was trivalent in all 30 such compounds that had a gap and a measured structure, though most of their formulas ask for that. So the real crystal, if it exists, may have moments on Ce, and then a narrower gap or none, whatever the method's usual error."]}, "run_times": {"this_property": ["Our DFT code, r²SCAN+rVV10 single point with Bader charges (11 atoms, 5×5×5 k-mesh): 9 s on 16 vCPUs (AMD EPYC)."]}}